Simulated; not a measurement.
{"formula": "SrTbCuS3", "space_group": "Cmcm", "property": "refractive index and optical absorption", "method": {"name": "r²SCAN by independent particles, moved to HSE06's gap, without excitons, local fields, phonons or spin–orbit coupling", "program": "our DFT code", "known_error": "We have no test with 4f electrons held in the core, and in our tests on 54 other crystals with direct gaps over 1.2 eV, it missed the refractive index measured below the gap by 3% on average."}, "notes": ["The 4f electrons of Tb are held in the core, so every transition from or to them is missing, and the real crystal can absorb light below these onsets.", "The onsets share the error of HSE06's gap. In our tests on 80 compounds of Cu or Ag, HSE06 missed the measured gap by 0.35 eV on average, and was usually too narrow.", "Coordinates of k are in the reciprocal axes of the conventional cell.", "The remaining notes are on the crystal's structure and ground state.", "Tb is calculated as trivalent, with its 4f electrons held in the core, so their moment and levels are left out. Its PAW file is pslibrary's, regenerated with an added f projector that was set by agreement with VASP.", "r²SCAN puts Cu's and Ag's filled d levels too high, so such a compound's gap is typically 0.6 to 1.1 eV too narrow, and can close."], "structure": {"cell": {"a": 3.94, "b": 13.015, "c": 10.248}, "sites": [["Sr", "4c", 0, 0.2515, 0.25], ["Tb", "4a", 0, 0, 0], ["Cu", "4c", 0, 0.5274, 0.25], ["S", "4c", 0, 0.9241, 0.25], ["S", "8f", 0, 0.3635, 0.571]], "relaxed_in": "r²SCAN", "starting_structure": "a calculated one from the Alexandria database"}, "values": {"refractive_index_at_long_wavelengths": 2.42, "electronic_permittivity": 5.85, "refractive_index_at_589_nm": 2.56, "refractive_index_at_589_nm_by_polarisation": {"along a": 2.6, "along b": 2.5, "along c": 2.59}, "birefringence_at_long_wavelengths": 0.085, "birefringence_at_589_nm": 0.095, "abbe_number": null, "onset_of_direct_absorption_at_1_per_μm_eV": 2.87, "onset_above_band_gap_eV": 0.68, "onset_of_direct_absorption_at_10_per_μm_eV": 3.94, "direct_absorption_at_589_nm_per_μm": 0, "efficiency_of_an_ideal_solar_cell_0.5_μm_thick_by_direct_absorption_percent": 5.7}, "ground_state": {"method": "r²SCAN", "program": "our DFT code", "energy_above_hull_meV_per_atom": 0, "magnetic_order_without_4f_moments": "none"}, "notes_on_the_results": {"notes": ["Every transition is moved up by 0.73 eV, which makes the least direct gap 2.42 eV, as in HSE06. The band gap in HSE06 is 2.20 eV, and without phonons nothing is absorbed between the two.", "The transition across r²SCAN's least direct gap, at the zone-boundary point k = (0, 1, 0), is forbidden or nearly so: its Kane energy 2|p|²/m is under 0.01 eV. The first transition at that point whose mean Kane energy is 1 eV or more lies 1.63 eV higher.", "Direct absorption that is under 1 per μm, but can still matter in a thick piece, begins at the least direct gap of 2.42 eV.", "Some polarisation reaches 1 per μm at 2.85 eV, and at 3.12 eV all of them do, a spread of 0.27 eV. By axis, it is first reached at 2.93 eV along a, 2.85 eV along b and 3.12 eV along c.", "Up to 9 eV, the mean ε₂, smoothed by 0.1 eV, has peaks of 11 at 4.5 eV, 7.5 at 6.9 eV and 7.8 at 8.2 eV.", "The mean index rises by 0.1303 from 656 to 486 nm, for an Abbe number of 12.0, which doesn't count, since the crystal absorbs at or near those wavelengths.", "Sunlight (AM1.5G) offers 10.7 mA/cm² above the band gap of 2.20 eV, of which a film 500 nm thick on a mirror, with no reflection at its front, absorbs 3.3 by direct transitions. With only the radiative loss of a perfect absorber with that gap, a film's efficiency would be 5.7%."]}, "run_times": {"this_property": ["Our DFT code, HSE06 single point (12 atoms, 48 k-points): 55 s on 16 vCPUs (Intel Xeon).", "Our DFT code, r²SCAN single point with independent-particle optics (12 atoms, 80 k-points, 40-point k-mesh for the optics, 128 bands, k·p interpolation between the k-points): 2.7 min on 4 vCPUs (Intel Xeon).", "Our DFT code, r²SCAN single point with independent-particle optics (12 atoms, 80 k-points, 1 k-point for the optics, 41 empty bands): 64 s on 4 vCPUs (Intel Xeon).", "Together these used 30 vCPU-minutes."]}}